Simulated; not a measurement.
{"formula": "ZrNiRhGa", "space_group": "I-4m2", "property": "electric field gradients and quadrupole couplings", "method": {"name": "r²SCAN", "program": "our DFT code", "known_error": "In our tests on 74 crystals, 83 quadrupole couplings of various elements lay typically 10% from the measured ones, and within 25% four times in five, though small ones can be far off."}, "notes": ["The gradients are for atoms at rest. Vzz is the tensor's principal value of largest size. A coupling is the size of eQVzz/h, for the isotope's tabulated quadrupole moment Q (Stone, IAEA, INDC(NDS)-0833, 2021).", "The gradient at Ni is less sure than the known error says. In our repeats of gradients over 0.3 × 10²¹ V/m² that passed our other checks, our DFT code's and VASP's sizes differed by over a quarter at 17 of 48 sites of Ni and 12 of 44 of Ir, against 4% of all others."], "caution": "Some of these results are doubtful; see the notes after them.", "structure": {"cell": {"a": 4.044, "c": 7.247}, "sites": [["Zr", "2a", 0, 0, 0], ["Ni", "2c", 0, 0.5, 0.25], ["Rh", "2d", 0, 0.5, 0.75], ["Ga", "2b", 0, 0, 0.5]], "relaxed_in": "r²SCAN", "starting_structure": "a calculated one from the Alexandria database"}, "values": {"sites": {"Zr": {"Vzz_1e21_V_per_m2": 0.97, "asymmetry": 0.0, "isotope": "91Zr", "quadrupole_coupling_size_MHz": 4.12, "highest_NQR_line_MHz": 1.24}, "Ni": {"Vzz_1e21_V_per_m2": -5.04, "asymmetry": 0.0, "isotope": "61Ni", "quadrupole_coupling_size_MHz": 19.7, "highest_NQR_line_MHz": 9.87}, "Rh": {"Vzz_1e21_V_per_m2": -5.28, "asymmetry": 0.0}, "Ga": {"Vzz_1e21_V_per_m2": 2.25, "asymmetry": 0.0, "Vzz_axis": "along c", "isotope": "69Ga", "quadrupole_coupling_size_MHz": 9.32, "highest_NQR_line_MHz": 4.66}}}, "ground_state": {"method": "r²SCAN", "program": "our DFT code", "energy_above_hull_meV_per_atom": 91, "magnetic_order": "none"}, "notes_on_the_results": {"notes": ["By Löwdin's projections, Ga's p orbital along the axis of Vzz holds 0.88 electrons, and the two across it 0.88 each on average. These counts move charge from anions to cations, so they compare only between sites with like neighbours, and to about 0.03 electron. In our tests an imbalance of under 0.2 electron followed the gradient poorly.", "At Zr, Ni and Rh, a coarser mesh of k-points may change the gradient by up to a quarter, or by 0.04 × 10²¹ V/m² where it is small."]}, "run_times": {"this_property": ["Our DFT code, r²SCAN single point with electric field gradients (4 atoms, 18,000 k-points): 30 s on 16 vCPUs (AMD EPYC).", "Our DFT code, r²SCAN single point with electric field gradients (4 atoms, 6,400 k-points): 81 s on 4 vCPUs (Intel Xeon).", "Our DFT code, r²SCAN single point (4 atoms, 3,456 k-points): 51 s on 4 vCPUs (Intel Xeon).", "Together these used 17 vCPU-minutes."]}}